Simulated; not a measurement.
{"material": "amorphous Al₀.₈Ta₀.₂O₁.₇ on Ga₂AsP", "family": "amorphous insulators on silicon, germanium and other cubic channels", "design": {"channel": "Ga2AsP", "host": "Al", "guest": "Ta", "share": 0.2, "nitrogen": 0}, "what": "band alignment of amorphous Al₀.₈Ta₀.₂O₁.₇ and Ga₂AsP(001), as the mean of 10 stacks", "method": "A stack is periodic, with two abrupt interfaces on Ga₂AsP(001), and has no native oxide, interlayer or hydrogen. No fixed charge is added. Both of the channel's faces end in Ga. The insulator has just enough extra anions to take the electrons of the faces' cut bonds. The channel is an unstrained, ordered cell of eight atoms, and not a random alloy. The insulator was melted and quenched between the faces by the learned potential PET-MAD, with every mass set to 25 u, under restraints that keep the channel whole, its back bonds free of anions, the anions apart and the film unpolarised. Then r²SCAN relaxed it for up to about eight steps at one k-point, with the channel's inner planes held, and lined up the two sides by the potentials at their atoms. The insulator's edges are medians over 6 cells of the glass alone, which PET-MAD quenched and r²SCAN relaxed. They are from PBE0 with 1/ε∞ of exact exchange, in one snapshot of PET-MAD's zero-point and 300 K vibrations. The channel's edges are HSE06's at r²SCAN's lattice, with the valence edge raised as spin–orbit coupling raises r²SCAN's. The code is our DFT code, but for the channel's lattice and spin–orbit shift and the glass's ε∞, which are VASP's. VASP is version 6.6.1, in our patched build r9 for the channel, and our patched build r10 for the permittivity. Stacks and cells of the glass are tested by their structures, with limits of our own, and those that fail are left out of the means. A stack fails if no chain of bonds leads through its insulator, if it holds a molecule of N₂, or if it partly crystallised. A cell of the glass fails for either of the last two reasons, and also counts as partly crystallised if neighbouring cations' bond-order vectors q₆ overlap by over 0.5 on average. One with a bond between two anions is also run in r²SCAN on 2×2×2 k-points, and fails unless it has a gap of at least 0.5 eV there. Any that fail several tests are counted under only one. The method's own check against measurements was made without these tests. In 5 of the 6 cells of the glass that count, the conduction edge passes over a different number of empty levels in the snapshot than at rest, so its shift with the vibrations is partly a change of level. PET-MAD gives forces in two ways, as the gradient of its energy and by a quicker direct prediction, which needn't agree with it. The glass alone was quenched with the gradient. The stacks, and the glasses in the method's own check against measurements, were quenched with the direct forces. On average, the middles of the stacks' films are 87% as dense as the glass. The optical permittivity is from r²SCAN in VASP.", "check_against_measurements": {"summary": "This method failed its check, against internal photoemission from one group on 12 channels and photoemission from seven groups on silicon. Between channels, a change in the insulator's conduction edge over the channel's valence edge was 0.68 eV off (root mean square), where 0.5 was allowed and predicting no change gives 0.70. A change of insulator was 0.69 eV off for electrons, against 0.64, and 0.87 for holes, against 0.92. Without silica, both were about twice as far off as predicting no change. Against internal photoemission, the conduction edges of insulators other than silica lay 0.5 eV too low on silicon, on average, and 0.5 eV too high on germanium. Barriers for holes were 0.7 eV too high on average, and Al₂O₃'s and HfO₂'s on silicon 0.9 to 2.3 eV too high. Nine of the alloy channels weren't compared, SiGe among them. The channel's gap, which the barrier for electrons subtracts, is unchecked, as are the density, the permittivity and the bonds.", "properties": {}}, "caveats": ["The potential feels no long-range field, and it sets where the ions near the interface end up, and so the interface's dipole. Melting eight pairs again in r²SCAN moved their mean barriers by up to 0.7 eV, and the standard errors leave that out.", "A stack has a gap if r²SCAN gives it over 0.3 eV at its one k-point. The others are averaged in, and the mean is unsound if they are the majority.", "By our own rule, a cell is partly crystallised if its cations' strongest Bragg peak is over half a perfect crystal's. Glassy ones have 0.15 to 0.4 of it, and some lie between.", "The hybrid's gaps of these glasses can miss those of real films by about 2 eV either way. Silica's is 9.9 eV against a measured 8.9 (Afanas'ev and Stesmans, 2000)."], "percent_of_stacks_with_a_gap": 100.0, "channel_gap_ev": 1.815, "values": {"electron_barrier_ev": 1.733, "hole_barrier_ev": 3.292, "insulator_gap_ev": 6.84, "density_g_cm3": 4.182, "optical_permittivity": 2.951}, "standard_errors_of_sampling": {"electron_barrier_ev": 0.155, "hole_barrier_ev": 0.128, "insulator_gap_ev": 0.082, "density_g_cm3": 0.045, "optical_permittivity": 0.032}, "standard_deviation_between_stacks_ev": 0.39, "with_the_glass_edges_from": {"r2scan": {"electron_barrier_ev": 1.027, "hole_barrier_ev": 1.593}, "hse06": {"electron_barrier_ev": 1.286, "hole_barrier_ev": 2.393}, "dielectric_dependent_pbe0_at_rest": {"electron_barrier_ev": 1.951, "hole_barrier_ev": 3.398}}, "tests_of_the_structures": {"stacks": {"calculated": 10, "passed": 10}, "cells_of_the_glass": {"calculated": 6, "passed": 6}}, "definitions": "The barrier for holes is the channel's valence edge less the insulator's, and that for electrons is the insulator's conduction edge less the channel's. By our own rule, the glass's valence edge passes over one filled level for every 20 anions, which in oxides usually puts it 0.2 to 0.7 eV under the highest, and with nitrogen can put it further. Its conduction edge passes over up to as many empty levels that are spread over fewer than ten atoms.", "run_times": ["r²SCAN and HSE06 on the channel's crystal in our DFT code (8 atoms): 49 s on 16 vCPUs (AMD EPYC).", "melt and quench of the insulator on the channel with PET-MAD, 10 runs (235 atoms): 700 to 1,373 s each on 16 vCPUs (AMD EPYC, Intel Xeon).", "r²SCAN relaxation of the stack in our DFT code, 10 runs (235 atoms): 227 to 734 s each on 16 vCPUs (Intel Xeon).", "melt, quench and vibrations of the glass with PET-MAD, on its energy's gradient, 6 runs (119 atoms): 4,141 to 4,448 s each on 4 vCPUs (AMD EPYC).", "r²SCAN relaxation of the glass in our DFT code, 6 runs (119 atoms): 109 to 292 s each on 16 vCPUs (AMD EPYC).", "levels of the glass in our DFT code, once with HSE06 and twice with dielectric-dependent PBE0, 6 runs (119 atoms): 168 to 453 s each on 16 vCPUs (AMD EPYC, Intel Xeon)."]}